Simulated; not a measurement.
{"material": "amorphous Ga₂O₃", "defect": "Pt in place of Ga", "method": "These results are calculated by density functional theory, in the hybrid HSE06 unless a key names another functional. The film is modelled by 6 periodic cells, with no surface, which were chosen from 8 for a low energy and a wide gap. First the learned potential PET-MAD-S 1.6 quenched them from the melt at about 50 K/ps, with springs to keep hot anions from pairing. r²SCAN then aged each by keeping whichever of over 100 local disturbances lowered it, and r²SCAN+rVV10 relaxed it to zero stress. Plain r²SCAN then relaxed its atoms once more. Each site is a random Ga atom of a cell. The film only relaxes about the defect, and isn't melted or annealed with it, so an impurity that was there during growth may be bonded otherwise. Our plane-wave PAW DFT code relaxed each charge at fixed volume and spin, first in r²SCAN (500 eV) from distorted starts and from the neighbouring charges' structures, and then in HSE06 (450 eV) from the best of those, at the k-point (¼, ¼, ¼), with Γ too for the band edges. Spin–orbit coupling and zero-point motion are left out. Charged cells have Kumagai and Oba's correction, and vertical levels that of Gake et al., both in our own code, with the film's dielectric constants from perturbation theory in r²SCAN, at Γ in one to three of its cells.", "known_error": "In our tests, mostly on vacancies, H and main-group guests in oxides and nitrides, a site's thermodynamic level in HSE06 moved by 0.05 eV in VASP at the same structures (root mean square), by 0.2 in a cell four times as large, and by 0.2 with 60% more starts, which moved a mean of six sites by 0.1. Most hardly moved, and a few by 1 eV or more. Those starts moved HSE06's vertical levels by 0.4 eV, and formation energies in both HSE06 and r²SCAN by 0.2, apart from two sites in Si₃N₄. Where we compared them, HSE06's gaps of such cells lay from about 1.5 eV under measured ones (SiO₂ and AlN) to about 1 over (Nb₂O₅), so whether a level near an edge is in a real film's gap isn't settled.", "check_against_measurements": "In HSE06, eleven vertical levels in amorphous oxides were 0.9 eV from measured absorption, photoemission and detrapping energies (root mean square), which misses our bar of 0.6, though an absorption also has the attraction that these leave out. The error in a change was 1.2 eV, against 2.1 for predicting none. HSE06's thermodynamic levels in two silicate glasses failed against redox potentials in melts: under 80% of pairs were in order, and changes were worse than predicting none. A melt compensates each charge and these cells don't, and the errors follow the defect's charge, by about 1 eV for each unit.", "definitions": "A level is the Fermi level at which two relaxed charges are equal in energy, whatever barrier lies between them. A vertical level keeps the atoms of its first charge, and has no attraction between electron and hole. Each method's edges are its own highest filled and lowest empty levels of the same cell with nothing added. They can be tail states, and they and the film's own traps can lie on the miscoordinated atoms that a fast quench leaves. U is the level at which a charge gains an electron less that at which it loses one. It is given only at sites where every carrier is on or beside the defect, and the spin on the Pt changes in both steps with no bond between anions made or broken, so its mean needn't be the difference of the mean levels. A carrier counts as spread if under about half of it lies in a sphere of 15 atoms' volume. So small a cell can't hold a shallow, hydrogen-like state. A state with no unpaired electron is spin-restricted. Each method has its own state of each charge, which is the lowest that it found, except that one with a spread carrier has to be 0.7 eV lower to count, and one with a carrier trapped elsewhere 0.5 eV. Charges that weren't tried can be lower, as the film itself can trap further carriers. A bond is any contact within 0.45 Å of the covalent radii's sum that no third atom bridges at over 80°. Formation energies have the Fermi level at the method's own valence edge, and exchange atoms with fcc Pt and α-Ga. They leave out what the glass itself gained, where undoing the defect shows a gain. If the Pt held all the change, its formal valence would be the charge plus 3. An atom's spin or share is that in its Voronoi cell.", "charges_tried": ["+1", "0", "−1", "−2", "−3"], "site": "2 of 6", "place_angstrom": [9.74, 5.95, 9.29], "bonds_of_the_Ga_that_was_there_in_r2scan": "O at 1.83, O at 1.84, O at 1.89, O at 1.91 Å", "the_host_cells_atoms_by_number_of_bonds_in_r2scan": {"Ga": {"4": 19, "5": 19, "6": 4}, "O": {"2": 2, "3": 53, "4": 8}}, "structure_before_relaxing_made_from_the_r2scan_host": {"lattice_angstrom": [[10.772, 0.074, 0.26], [0.074, 10.744, 0.221], [0.26, 0.223, 10.659]], "positions_angstrom": {"Ga1": [8.66, 9.15, 8.93], "Ga2": [5.09, 0.14, 0.2], "Ga3": [2.61, 4.61, 4.23], "Ga4": [6.27, 3.37, 10.54], "Ga5": [1.39, 2.46, 10.1], "Ga6": [2.58, 6.67, 6.36], "Ga7": [7.23, 2.0, 4.93], "Ga8": [5.84, 1.56, 8.2], "Ga9": [10.03, 5.46, 1.34], "Ga10": [8.7, 2.37, 1.81], "Ga11": [0.92, 3.1, 2.36], "Ga12": [4.63, 1.23, 5.63], "Ga13": [4.9, 5.85, 9.79], "Ga14": [5.24, 5.26, 2.27], "Ga15": [0.95, 8.96, 5.02], "Ga16": [7.4, 4.46, 7.57], "Ga17": [3.65, 9.39, 5.98], "Ga18": [5.76, 6.94, 7.0], "Ga19": [5.61, 9.08, 8.8], "Ga20": [10.11, 10.98, 7.26], "Ga21": [10.93, 10.79, 10.36], "Ga22": [0.41, 8.39, 1.91], "Ga23": [4.31, 2.28, 2.69], "Ga24": [1.49, 1.57, 4.85], "Ga25": [3.27, 7.55, 3.47], "Ga26": [2.95, 7.79, 0.25], "Ga27": [2.09, 5.26, 9.38], "Ga28": [6.81, 7.63, 3.38], "Ga29": [5.12, 10.07, 3.13], "Ga30": [4.14, 4.08, 7.22], "Ga31": [7.16, 9.95, 5.97], "Ga32": [2.99, 10.2, 9.19], "Ga33": [10.86, 6.23, 4.3], "Ga34": [8.72, 1.88, 9.46], "Ga35": [8.7, 7.21, 5.88], "Ga36": [10.79, 3.38, 7.6], "Ga37": [7.86, 4.56, 4.27], "Ga38": [0.92, 8.17, 8.23], "Ga39": [8.25, 9.91, 1.34], "Ga40": [9.87, 0.3, 3.76], "Ga41": [7.17, 7.0, 0.48], "O42": [4.91, 7.31, 8.68], "O43": [9.12, 5.75, 4.71], "O44": [6.49, 4.9, 9.56], "O45": [9.9, 7.72, 8.8], "O46": [0.0, 9.32, 3.41], "O47": [5.4, 2.18, 4.23], "O48": [10.19, 9.26, 0.9], "O49": [7.25, 8.33, 9.73], "O50": [1.88, 8.6, 6.65], "O51": [7.67, 6.41, 7.15], "O52": [7.63, 8.35, 4.84], "O53": [10.49, 6.78, 2.52], "O54": [9.76, 1.83, 7.86], "O55": [1.87, 6.68, 4.57], "O56": [4.22, 7.48, 5.95], "O57": [7.63, 2.39, 0.34], "O58": [6.4, 0.94, 6.41], "O59": [3.78, 5.7, 3.22], "O60": [2.92, 0.62, 5.48], "O61": [0.81, 2.96, 5.79], "O62": [2.79, 2.83, 3.59], "O63": [4.08, 10.0, 7.77], "O64": [4.41, 2.29, 7.21], "O65": [3.24, 6.23, 10.67], "O66": [2.99, 4.82, 6.01], "O67": [8.68, 9.83, 7.24], "O68": [0.93, 4.59, 3.46], "O69": [6.25, 10.74, 9.34], "O70": [5.49, 6.38, 0.83], "O71": [2.75, 9.14, 4.31], "O72": [7.65, 3.6, 5.84], "O73": [6.44, 10.37, 1.71], "O74": [6.34, 8.75, 7.12], "O75": [7.81, 8.09, 1.88], "O76": [0.24, 10.02, 8.37], "O77": [5.3, 10.18, 4.97], "O78": [8.8, 10.69, 10.13], "O79": [8.27, 0.46, 4.75], "O80": [1.9, 0.68, 9.81], "O81": [10.39, 1.86, 10.51], "O82": [0.31, 10.75, 5.48], "O83": [5.05, 8.21, 3.03], "O84": [5.1, 2.04, 10.06], "O85": [1.62, 6.39, 7.92], "O86": [5.66, 5.04, 6.9], "O87": [9.98, 3.72, 1.88], "O88": [4.32, 9.54, 10.5], "O89": [10.46, 7.62, 5.7], "O90": [0.43, 1.56, 3.26], "O91": [6.69, 5.75, 3.37], "O92": [9.4, 4.57, 8.15], "O93": [3.77, 4.57, 8.93], "O94": [4.09, 0.6, 1.95], "O95": [7.28, 2.7, 8.48], "O96": [0.46, 5.71, 10.17], "O97": [2.0, 8.68, 9.66], "O98": [8.96, 0.56, 2.13], "O99": [8.76, 5.98, 10.94], "O100": [7.85, 2.97, 3.35], "O101": [5.19, 3.55, 1.62], "O102": [2.24, 8.05, 1.91], "O103": [1.3, 3.58, 8.66], "O104": [1.89, 3.05, 0.83], "Pt105": [9.74, 5.95, 9.29]}}, "gap_in_hse06_ev": 3.72, "gap_in_r2scan_ev": 2.51, "levels": [{"charges": "+1/0", "above_valence_edge_in_hse06_ev": 1.46, "below_conduction_edge_in_hse06_ev": 2.26, "above_valence_edge_in_r2scan_ev": 0.69}, {"charges": "0/−1", "above_valence_edge_in_hse06_ev": 2.2, "below_conduction_edge_in_hse06_ev": 1.52, "above_valence_edge_in_r2scan_ev": 1.43}, {"charges": "−1/−2", "above_valence_edge_in_hse06_ev": 4.35, "below_conduction_edge_in_hse06_ev": -0.63, "above_valence_edge_in_r2scan_ev": 3.16, "notes_on_hse06": ["Here it lies above the conduction edge, so charge −2 is at best metastable."]}, {"charges": "−2/−3", "above_valence_edge_in_hse06_ev": 2.39, "below_conduction_edge_in_hse06_ev": 1.33, "above_valence_edge_in_r2scan_ev": 1.63}, {"charges": "−1/−3", "above_valence_edge_in_hse06_ev": 3.37, "below_conduction_edge_in_hse06_ev": 0.35, "above_valence_edge_in_r2scan_ev": 2.39}], "vertical_levels": [{"from_charge": "+1", "to_charge": "0", "above_valence_edge_in_hse06_ev": 3.34, "below_conduction_edge_in_hse06_ev": 0.38}, {"from_charge": "0", "to_charge": "+1", "above_valence_edge_in_hse06_ev": 0.09, "below_conduction_edge_in_hse06_ev": 3.63}, {"from_charge": "0", "to_charge": "−1", "above_valence_edge_in_hse06_ev": 3.85, "below_conduction_edge_in_hse06_ev": -0.13, "notes_on_hse06": ["Here it lies within the conduction band."]}, {"from_charge": "−1", "to_charge": "0", "above_valence_edge_in_hse06_ev": 0.99, "below_conduction_edge_in_hse06_ev": 2.73}, {"from_charge": "−2", "to_charge": "−1", "above_valence_edge_in_hse06_ev": 0.5, "below_conduction_edge_in_hse06_ev": 3.22}, {"from_charge": "−2", "to_charge": "−3", "above_valence_edge_in_hse06_ev": 3.5, "below_conduction_edge_in_hse06_ev": 0.21}, {"from_charge": "−3", "to_charge": "−2", "above_valence_edge_in_hse06_ev": 1.32, "below_conduction_edge_in_hse06_ev": 2.4}], "u_by_charge_in_hse06_ev": {"0": 0.73, "−1": 2.15, "−2": -1.96}, "states_in_hse06": [{"charge": "+1", "unpaired_electrons": 0, "carriers": "on or beside the defect", "lowest_of_the_charges_tried_at_fermi_levels": "below 1.46 eV", "formation_energy_in_r2scan_ev": 4.09, "correction_included_in_hse06_ev": 0.3, "bonds_of_the_added_Pt": "O at 1.96, O at 1.97, O at 1.98, O at 2.02, O at 2.06, O at 2.25 Å", "other_minima": [{"uncorrected_energy_over_this_in_hse06_ev": 0.27, "unpaired_electrons": 0}, {"uncorrected_energy_over_this_in_hse06_ev": 0.37, "unpaired_electrons": 2}], "unpaired_electrons_tried_in_either_method": [0, 2, 4], "starts": {"HSE06": 3, "r²SCAN": 20}, "largest_force_ev_per_angstrom": 0.035, "relaxed_positions_of_atoms_that_moved_over_0.15_angstrom": {"Ga1": [8.54, 9.27, 9.02], "Ga6": [2.3, 6.69, 6.29], "Ga18": [5.4, 7.1, 7.0], "Ga30": [4.26, 4.23, 7.05], "Ga34": [8.95, 2.46, 9.38], "Ga36": [11.06, 3.23, 7.66], "Ga38": [0.87, 8.32, 8.27], "O42": [4.78, 7.41, 8.74], "O44": [6.35, 4.84, 9.49], "O45": [9.96, 8.0, 9.17], "O51": [8.38, 6.15, 7.56], "O52": [7.56, 8.18, 4.96], "O56": [3.99, 7.54, 5.94], "O57": [7.67, 2.57, 0.31], "O61": [1.0, 2.98, 5.8], "O64": [4.59, 2.46, 7.14], "O76": [0.41, 10.17, 8.36], "O85": [1.1, 6.29, 7.8], "O86": [5.81, 5.32, 6.8], "O92": [9.64, 4.13, 8.57], "O93": [3.73, 4.92, 8.62], "O99": [8.74, 5.96, 10.68], "O103": [1.53, 3.51, 8.74], "Pt105": [9.86, 6.05, 9.0]}}, {"charge": "0", "unpaired_electrons": 1, "carriers": "on or beside the defect", "lowest_of_the_charges_tried_at_fermi_levels": "above 1.46 eV and below 2.20 eV", "formation_energy_in_r2scan_ev": 4.78, "bonds_of_the_added_Pt": "O at 1.97, O at 1.99, O at 2.03, O at 2.03, O at 2.28 Å", "atoms_with_most_spin": [{"atom": "Pt105", "spin": 0.67}, {"atom": "O99", "spin": 0.22, "from_the_added_atom_angstrom": 2.3, "bonds": "Ga at 1.80, Ga at 1.83, Pt at 2.28 Å"}], "other_minima": [{"uncorrected_energy_over_this_in_hse06_ev": 0.13, "unpaired_electrons": 1}], "unpaired_electrons_tried_in_either_method": [1, 3], "starts": {"HSE06": 2, "r²SCAN": 13}, "largest_force_ev_per_angstrom": 0.019, "relaxed_positions_of_atoms_that_moved_over_0.15_angstrom": {"Ga18": [5.48, 7.06, 7.02], "Ga30": [4.24, 4.18, 7.14], "Ga34": [8.88, 2.35, 9.36], "Ga36": [10.94, 3.23, 7.63], "O45": [9.95, 7.94, 9.07], "O51": [8.26, 6.18, 7.48], "O52": [7.56, 8.19, 4.97], "O56": [4.1, 7.57, 5.92], "O64": [4.54, 2.4, 7.14], "O76": [0.42, 10.12, 8.36], "O86": [5.79, 5.25, 6.85], "O92": [9.41, 4.09, 8.46], "O93": [3.76, 4.69, 8.79], "O96": [0.38, 5.73, 10.04], "Pt105": [9.65, 6.0, 8.94]}}, {"charge": "−1", "unpaired_electrons": 0, "carriers": "on or beside the defect", "lowest_of_the_charges_tried_at_fermi_levels": "above 2.20 eV and below 3.37 eV", "formation_energy_in_r2scan_ev": 6.21, "correction_included_in_hse06_ev": 0.03, "bonds_of_the_added_Pt": "O at 1.98, O at 1.98, O at 2.03, O at 2.04 Å", "other_minima": [{"uncorrected_energy_over_this_in_hse06_ev": 0.11, "unpaired_electrons": 0}], "unpaired_electrons_tried_in_either_method": [0, 2], "starts": {"HSE06": 2, "r²SCAN": 18}, "largest_force_ev_per_angstrom": 0.021, "relaxed_positions_of_atoms_that_moved_over_0.15_angstrom": {"Ga9": [9.87, 5.46, 1.19], "Ga16": [7.46, 4.4, 7.43], "Ga18": [5.5, 7.03, 7.05], "Ga34": [8.85, 2.41, 9.3], "Ga36": [10.92, 3.25, 7.6], "Ga37": [7.82, 4.55, 4.1], "O42": [4.77, 7.35, 8.76], "O44": [6.36, 4.94, 9.7], "O45": [9.95, 7.95, 9.01], "O51": [8.21, 6.19, 7.34], "O52": [7.56, 8.24, 4.94], "O53": [10.6, 6.73, 2.39], "O61": [0.96, 2.96, 5.8], "O70": [5.33, 6.49, 0.86], "O74": [6.38, 8.64, 7.21], "O76": [0.44, 10.14, 8.34], "O86": [5.77, 5.21, 6.91], "O91": [6.53, 5.76, 3.49], "O92": [9.37, 4.09, 8.34], "O96": [0.25, 5.72, 10.01], "O99": [8.34, 5.72, 11.74], "Pt105": [9.63, 6.01, 8.78]}}, {"charge": "−2", "unpaired_electrons": 1, "carriers": "on or beside the defect", "formation_energy_in_r2scan_ev": 9.37, "correction_included_in_hse06_ev": 0.01, "bonds_of_the_added_Pt": "O at 1.91, O at 1.93, O at 2.37, Ga at 2.42 Å", "atoms_with_most_spin": [{"atom": "Pt105", "spin": 0.62}, {"atom": "O45", "spin": 0.19, "from_the_added_atom_angstrom": 1.9, "bonds": "Ga at 1.87, Pt at 1.93, Ga at 2.08 Å"}, {"atom": "O92", "spin": 0.19, "from_the_added_atom_angstrom": 1.9, "bonds": "Pt at 1.91, Ga at 1.92, Ga at 1.99 Å"}], "other_minima": [{"uncorrected_energy_over_this_in_hse06_ev": 0.18, "unpaired_electrons": 1}], "unpaired_electrons_tried_in_either_method": [1, 3], "starts": {"HSE06": 2, "r²SCAN": 13}, "largest_force_ev_per_angstrom": 0.036, "relaxed_positions_of_atoms_that_moved_over_0.15_angstrom": {"Ga1": [8.11, 9.42, 8.92], "Ga2": [5.0, -0.1, 0.27], "Ga4": [6.18, 3.19, 10.59], "Ga5": [1.4, 2.29, 9.95], "Ga8": [5.77, 1.36, 8.21], "Ga9": [9.95, 5.55, 1.16], "Ga11": [0.91, 3.17, 2.16], "Ga16": [7.2, 4.1, 7.66], "Ga18": [5.69, 6.99, 6.72], "Ga19": [5.3, 8.94, 8.83], "Ga20": [9.93, 11.11, 7.03], "Ga27": [2.11, 5.09, 9.53], "Ga28": [6.92, 7.64, 3.63], "Ga29": [5.54, 10.0, 3.26], "Ga32": [2.18, 10.02, 8.37], "Ga35": [8.96, 6.82, 6.18], "Ga38": [0.67, 7.44, 8.96], "Ga40": [10.0, 0.44, 3.74], "O42": [4.82, 7.16, 8.49], "O43": [9.4, 5.38, 4.96], "O44": [6.37, 4.63, 9.47], "O45": [9.67, 8.04, 8.99], "O47": [5.54, 2.02, 4.18], "O49": [7.07, 8.22, 9.76], "O51": [7.24, 6.96, 5.43], "O52": [7.27, 9.45, 4.2], "O56": [4.14, 7.48, 5.82], "O60": [2.86, 0.74, 5.62], "O62": [2.94, 2.83, 3.67], "O63": [3.92, 9.92, 7.78], "O64": [4.57, 2.34, 7.15], "O68": [1.1, 4.61, 3.25], "O69": [6.32, 10.52, 9.19], "O70": [5.55, 6.21, 0.74], "O72": [7.43, 3.61, 5.82], "O76": [0.33, 10.28, 8.19], "O77": [5.04, 10.19, 5.09], "O79": [8.79, 0.91, 5.07], "O80": [1.92, 0.56, 9.64], "O84": [5.11, 1.78, 10.07], "O85": [1.66, 6.25, 7.95], "O86": [5.76, 5.13, 6.98], "O87": [9.99, 3.78, 1.74], "O88": [4.46, 9.3, 10.57], "O89": [10.38, 7.67, 5.43], "O90": [0.58, 1.64, 3.14], "O91": [6.85, 5.7, 3.19], "O92": [9.07, 4.44, 7.92], "O94": [4.26, 0.45, 2.07], "O95": [7.24, 2.43, 8.5], "O96": [0.68, 6.08, 10.29], "O103": [1.11, 3.6, 8.68], "O104": [1.84, 3.14, 0.58], "Pt105": [9.15, 6.25, 8.53]}}, {"charge": "−3", "unpaired_electrons": 0, "carriers": "on or beside the defect", "lowest_of_the_charges_tried_at_fermi_levels": "above 3.37 eV", "formation_energy_in_r2scan_ev": 11.0, "correction_included_in_hse06_ev": 0.5, "bonds_of_the_added_Pt": "O at 1.98, O at 2.02, Ga at 2.35, O at 2.41 Å", "unpaired_electrons_tried_in_either_method": [0, 2], "starts": {"HSE06": 1, "r²SCAN": 17}, "largest_force_ev_per_angstrom": 0.039, "relaxed_positions_of_atoms_that_moved_over_0.15_angstrom": {"Ga1": [8.26, 9.33, 8.93], "Ga2": [5.01, -0.09, 0.23], "Ga4": [6.19, 3.21, 10.6], "Ga5": [1.41, 2.28, 9.93], "Ga8": [5.74, 1.4, 8.23], "Ga9": [9.95, 5.54, 1.14], "Ga11": [0.92, 3.17, 2.15], "Ga16": [7.27, 4.14, 7.71], "Ga18": [5.73, 7.01, 6.73], "Ga19": [5.33, 8.96, 8.85], "Ga20": [9.94, 11.11, 7.02], "Ga27": [2.13, 5.07, 9.51], "Ga28": [6.95, 7.65, 3.64], "Ga29": [5.55, 10.01, 3.26], "Ga32": [2.17, 9.98, 8.38], "Ga35": [9.02, 6.8, 6.23], "Ga38": [0.63, 7.39, 8.94], "Ga40": [10.0, 0.45, 3.73], "O42": [4.85, 7.17, 8.5], "O43": [9.43, 5.38, 4.95], "O44": [6.39, 4.65, 9.51], "O45": [9.69, 8.1, 9.14], "O47": [5.54, 2.05, 4.19], "O49": [7.06, 8.3, 9.79], "O51": [7.28, 6.97, 5.43], "O52": [7.27, 9.47, 4.2], "O60": [2.86, 0.74, 5.6], "O62": [2.95, 2.84, 3.66], "O63": [3.9, 9.91, 7.77], "O64": [4.55, 2.34, 7.15], "O68": [1.12, 4.62, 3.23], "O69": [6.22, 10.57, 9.25], "O70": [5.56, 6.25, 0.74], "O72": [7.45, 3.63, 5.85], "O76": [0.34, 10.29, 8.18], "O77": [5.04, 10.2, 5.09], "O79": [8.79, 0.91, 5.07], "O80": [1.91, 0.53, 9.65], "O84": [5.07, 1.84, 10.11], "O85": [1.7, 6.24, 7.95], "O86": [5.8, 5.14, 7.0], "O88": [4.44, 9.29, 10.58], "O89": [10.38, 7.68, 5.37], "O90": [0.58, 1.66, 3.15], "O91": [6.86, 5.71, 3.2], "O92": [9.11, 4.34, 8.05], "O94": [4.27, 0.46, 2.07], "O95": [7.21, 2.44, 8.51], "O96": [0.7, 6.03, 10.28], "O97": [1.84, 8.6, 9.65], "O104": [1.85, 3.12, 0.57], "Pt105": [9.15, 6.26, 8.51]}}]}